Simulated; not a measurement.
{"formula": "SnO", "space_group": "Pmn2_1", "property": "spontaneous polarisation and its reversal", "method": {"name": "r²SCAN+rVV10, by the Berry phase along a path from a relaxed non-polar structure, at 0 K", "program": "The DFT code, with our own scripts for that structure, the path, the branch and the barrier", "known_error": "In our tests on 22 ferroelectric phases, the polarisation at 0 K was typically 28% from the one measured at finite temperature and usually too high, by half or more in all five with barriers under 5 meV per atom. At worst it was 6.6 times the measured one in SrBi₂Ta₂O₉ and 3.5 times in Sn₂P₂S₆, or 1.9 and 2.3 times other published values, which we took up only after seeing those misses. No measurement tests the barrier or the field."}, "notes": ["The polarisation is the change from the reference, a non-polar structure halfway to the reversed crystal, on the one branch that the Berry phase follows over 6 points of a path from there to the crystal, which are interpolated and not relaxed. It is the charge that this route carries, and one that moves other atoms, or turns whole molecules, can give another size or the opposite sign.", "The reference was relaxed with its symmetry held, and is given with its own axes, origin and order of sites.", "The shifts of the crystal's sites run from the reference to the crystal, and are measured from the mean of the O atoms.", "The reference is the top of the path. Another route could be easier.", "The ideal field comes from the path's steepest slope of the energy against the polarisation, with the whole crystal turning over at once. Real crystals switch at far lower fields, by moving the walls between domains, if they don't break down first.", "Where a cation has a lone pair, as Pb, Bi and Sn can, r²SCAN can greatly overstate the polar distortion, as it did in PbTiO₃ and Sn₂P₂S₆.", "The values leave out spin–orbit coupling.", "The remaining notes are on the crystal's structure and ground state.", "A real form can lie above another if it is made at high pressure or temperature. DFT can also misrank two forms, as r²SCAN puts rutile above anatase, and hcp Co above bcc.", "The gap in r²SCAN+rVV10 is typically 20 to 30% too narrow, by our tests."], "caution": "The crystal's structure or ground state is in some doubt; see the notes after the results.", "values": {"spontaneous_polarisation_μC_per_cm2": 106, "switching_barrier_upper_bound_meV_per_atom": 86.1, "polar_well_depth_upper_bound_meV_per_atom": 86.1, "ideal_switching_field_upper_bound_MV_per_cm": 10.7, "its_components_along_the_axes_μC_per_cm2": {"c": -106}, "quanta_between_branches_μC_per_cm2": {"c": 84.3}, "shifts_along_the_polarisation_Å": {"Sn": 0.86, "O": 0.0}, "reference_band_gap_eV": 1.59, "reference_energy_above_the_crystal_meV_per_atom": 86.1, "reference_structure": {"space_group": "P4/nmm", "origin_choice": 2, "cell": {"a": 3.329, "c": 6.102}, "sites": [["Sn", "2c", 0.25, 0.25, 0.2249], ["O", "2c", 0.25, 0.25, 0.8786]]}}, "structure": {"cell": {"a": 3.303, "b": 5.757, "c": 4}, "sites": [["Sn", "2a", 0, 0.2295, 0], ["O", "2a", 0, 0.8935, 0.2154]], "relaxed_in": "r²SCAN+rVV10", "starting_structure": "a calculated one from the Materials Project"}, "ground_state": {"method": "r²SCAN+rVV10", "program": "dft", "energy_above_hull_meV_per_atom": 130, "magnetic_order": "none"}, "notes_on_the_results": {"notes": ["The path has a gap at every point that was calculated.", "The remaining notes are on the crystal's structure and ground state.", "Another structure of this formula, a measured one (COD 1100021) in space group P4/nmm, lies 91 meV per atom below the crystal."]}, "run_times": {"this_property": ["r²SCAN+rVV10 relaxation, 3 runs (4 atoms): from 14 s (144 k-points, 7 steps) to 29 s (120 k-points, 12 steps) on 4 vCPUs (AMD EPYC), summing to 59 s.", "r²SCAN+rVV10 single point with band energies, 3 runs (4 atoms, 128 k-points): from 3 s (bands at 109 k-points) to 3 s (bands at 20 k-points) on 4 vCPUs (AMD EPYC), summing to 9 s.", "r²SCAN+rVV10 single point with Berry-phase polarisation, 6 runs (4 atoms, 600 k-points): 6 to 12 s each on 4 vCPUs (AMD EPYC), summing to 60 s.", "Together these used 8.5 vCPU-minutes."]}}